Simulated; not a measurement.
{"formula": "NaF", "space_group": "Fm-3m", "property": "the elastic constants, and the bulk, shear and Young's moduli, in a hybrid", "method": {"name": "small strains in a hybrid, starting from the crystal as relaxed in r²SCAN0", "program": "dft", "run_in": "r²SCAN0", "as_run": ["The DFT code strained the relaxed crystal in r²SCAN0. Its stresses are corrected for a coarse k-mesh by runs of r²SCAN."], "in_general": "The crystal is strained slightly along each independent direction, in the hybrid that relaxed it and its own magnetic order. Each cell's atoms are relaxed on a coarse k-mesh, and r²SCAN's change of stress on a fine one corrects for that, except in a magnetic or correlated insulator, or where a strain nearly closes r²SCAN's gap. The moduli are Hill's means at 0 K. The DFT code relaxes the crystal and each strained cell's atoms, and gives the stresses. Our own scripts combine them and fit the constants."}, "notes": ["The DFT code strained the relaxed crystal in r²SCAN0. Its stresses are corrected for a coarse k-mesh by runs of r²SCAN."], "values": {"bulk_modulus_in_GPa": 57, "shear_modulus_in_GPa": 37, "Young's_modulus_in_GPa": 91}, "structure": {"cell": {"a": 4.564}, "sites": [["Na", "4a", 0, 0, 0], ["F", "4b", 0.5, 0.5, 0.5]], "relaxed_in": "r²SCAN0", "starting_structure": "a measured one from the Crystallography Open Database"}, "notes_on_the_results": {"notes": ["Elastic constants in GPa (atoms relaxed under strains of about 1%): C₁₁ = 124, C₁₂ = 23.5, C₄₄ = 30.1.", "A polycrystal, by Hill's mean: bulk modulus 57.0 GPa, shear modulus 37.0 GPa, Young's modulus 91.3 GPa, Poisson's ratio 0.23.", "Held at the hybrid's lattice and not its own, and with its atoms relaxed, r²SCAN gives a bulk modulus of 59.8 GPa and a shear modulus of 37.1 GPa."]}, "run_times": {"this_calculation": ["r²SCAN relaxation in a fixed cell for the elastic constants, 3 runs (2 atoms, 9×9×9 k-mesh, 1 step): 1 to 2 s each on 4 vCPUs (AMD EPYC), summing to 5 s.", "r²SCAN0 relaxation in a fixed cell for the elastic constants, 2 runs (2 atoms, 5×5×5 k-mesh, 1 step): 5 s each on 16 vCPUs.", "r²SCAN single point for the elastic constants, 4 runs (2 atoms): from 1 s to 2 s (both of those: 5×5×5 k-mesh) on 4 vCPUs (AMD EPYC), summing to 5 s.", "Together these used 3.3 vCPU-minutes."]}}